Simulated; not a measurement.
{"formula": "Mo2N", "space_group": "I4_1/amd", "property": "the elastic constants, and the bulk, shear and Young's moduli", "method": {"name": "small strains, starting from the crystal as relaxed in optB88-vdW", "program": "VASP 6.6.1", "run_in": "optB88-vdW", "as_run": ["VASP strained the relaxed crystal, in optB88-vdW."], "in_general": "The cell is strained slightly along each independent direction, its atoms are relaxed, and the elastic constants are read from the stresses, in the ground state's own method and magnetic order. The moduli are Hill's means for a dense polycrystal at 0 K. They say how a perfect crystal gives at first, and nothing of when it yields or breaks. Our DFT code, VASP or ABINIT gives the forces and stresses, and our own scripts fit the constants to them. Outside our DFT code they also relax the atoms, and they correct VASP's stress for its cutoff."}, "notes": ["VASP strained the relaxed crystal, in optB88-vdW."], "caution": "Some of these results are doubtful; see the notes after them.", "structure": {"origin_choice": 2, "cell": {"a": 4.262, "c": 8.018}, "sites": [["Mo", "8e", 0, 0.25, 0.1376], ["N", "4a", 0, 0.75, 0.125]], "relaxed_in": "optB88-vdW", "starting_structure": "a measured one from the Crystallography Open Database"}, "values": {"bulk_modulus_in_GPa": 300, "shear_modulus_in_GPa": 89, "Young's_modulus_in_GPa": 243}, "notes_on_the_results": {"notes": ["Elastic constants in GPa (atoms relaxed under strains of about 2%, x along a and y in the plane of a and b): C₁₁ = 541, C₁₂ = 143, C₁₃ = 239, C₃₃ = 384, C₄₄ = 45.9, C₆₆ = 146.", "A polycrystal, by Hill's mean: bulk modulus 300 GPa, shear modulus 88.9 GPa, Young's modulus 243 GPa, Poisson's ratio 0.37. The crystal is so anisotropic that the mean is only a rough guide, since Reuss's and Voigt's bounds put the shear modulus between 73.9 and 104 GPa.", "The constants are rough, as the different strains' results disagree by up to 51 GPa.", "A strain moves atoms by up to 0.07 Å, so a constant may depend on the strain's size."], "on_the_method": {"caveats": ["The constants are rough, as the different strains' results disagree by up to 51 GPa."]}}, "run_times": {"this_calculation": ["The learned potential PET-OMat, finite-difference Hessian to precondition DFT's relaxation, 5 runs (6 atoms): 8 to 17 s each on 4 vCPUs (Intel Xeon), summing to 49 s.", "VASP, optB88-vdW relaxation in a fixed cell for the elastic constants, 5 runs (6 atoms, 16×16×16 k-mesh): from 5.6 min (3 steps) to 77 min (12 steps) on 16 vCPUs (AMD EPYC), summing to 3.2 h.", "VASP, optB88-vdW single point for the elastic constants (6 atoms, 16×16×16 k-mesh): 3.2 min on 16 vCPUs (Intel Xeon).", "Together these used 52 vCPU-hours."]}}